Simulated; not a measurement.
{"formula": "Ba2AuIn7", "space_group": "P4mm", "property": "relaxed structure and formation energy", "method": {"name": "r²SCAN", "program": "dft", "known_error": "On alloys and other crystals with few anions or none in our tests, it missed measured formation enthalpies by 0.05 eV per atom and volumes by 1.5% on average. Its competing phases and elements may have used any of our builds. Put on one zero, their energies agreed within 0.13 meV per atom in nine of ten, but about one magnetic run in fifty ended in another state."}, "notes": ["A learned potential took the relaxation's first steps, and DFT finished it. No distortion of lower symmetry was looked for, except any that an order of spins or orbitals brings, so the crystal may be unstable against one.", "The values with spin–orbit coupling rest on a further run, with no atom moved. All the others leave it out.", "The hull is built from a list of measured and predicted phases of these elements, in the same method. Most of those were relaxed by a learned potential and then loosely by DFT, which in a few left the potential's cell as it was.", "In our tests the cohesive energies of 22 transition metals missed by 0.4 eV per atom on average, and a compound carries its elements' errors in proportion.", "The states at the Fermi level are averaged over about 0.1 eV.", "A label such as Ba1 counts that element's sites, in the structure's order.", "The formation energy is relative to bcc Ba, fcc Au and tetragonal In."], "caution": "Some of these results are doubtful; see the notes after them.", "values": {"formation_energy_eV_per_atom": -0.565, "energy_above_hull_meV_per_atom": 0, "cohesive_energy_eV_per_atom": 2.99, "band_gap_eV": 0.0, "states_at_fermi_level_per_eV_per_atom": 0.35, "unenhanced_sommerfeld_coefficient_mJ_per_K2_per_mol_of_atoms": 0.82, "density_g_per_cm3": 7.3, "volume_Å3_per_atom": 29.01, "magnetic_order": "none", "formation_energy_with_spin_orbit_eV_per_atom": -0.573, "band_gap_with_spin_orbit_eV": 0.0, "states_at_fermi_level_with_spin_orbit_per_eV_per_atom": 0.35, "dimensions_of_bonding": 3, "is_polar": true, "nearest_neighbours_Å": {"Au–In": 2.73, "In–In": 2.85, "Ba–In": 3.68}, "neighbours": {"Ba1": "16 In (4 at 3.73, 4 at 3.75 and 8 at 3.97 Å)", "Ba2": "12 In (4 at 3.68, 4 at 3.77 and 4 at 3.88 Å) and 4 Au at 3.75 Å", "Au": "5 In (1 at 2.73 and 4 at 2.82 Å) and 4 Ba at 3.75 Å", "In1": "1 Au at 2.73 Å, 4 In at 3.01 Å and 4 Ba at 3.68 Å", "In2 and In3": "5 In at 2.85 to 2.99 Å and 4 Ba at 3.73 to 3.75 Å", "In4": "2 Au at 2.82 Å, 6 In (2 at 2.99 and 4 at 3.46 Å) and 4 Ba (2 at 3.77 and 2 at 3.97 Å) [distorted cuboctahedron]", "In5": "8 In (2 at 2.96, 2 at 3.01 and 4 at 3.46 Å) and 4 Ba (2 at 3.88 and 2 at 3.97 Å) [distorted cuboctahedron]"}, "lowest_mixture_of_other_formulas": [{"formula": "BaIn4", "space_group": "I4/mmm", "share_of_atoms": 0.5, "formation_energy_eV_per_atom": -0.513, "structure_is_from": "the Materials Project"}, {"formula": "BaAuIn3", "space_group": "I4mm", "share_of_atoms": 0.5, "formation_energy_eV_per_atom": -0.616, "structure_is_by_analogy": true}], "energy_above_that_mixture_meV_per_atom": 0}, "structure": {"cell": {"a": 4.888, "c": 12.14}, "sites": [["Ba", "1a", 0, 0, 0], ["Ba", "1b", 0.5, 0.5, 0.494], ["Au", "1a", 0, 0, 0.3731], ["In", "1a", 0, 0, 0.5983], ["In", "1b", 0.5, 0.5, 0.1152], ["In", "1b", 0.5, 0.5, 0.8805], ["In", "2c", 0.5, 0, 0.2574], ["In", "2c", 0.5, 0, 0.7423]], "relaxed_in": "r²SCAN", "before_relaxation": {"source": "a guess, made by putting other elements into another crystal's structure, and relaxing or resizing it with learned potentials", "space_group": "P4mm", "cell": {"a": 4.917, "c": 11.951}, "sites": [["Ba", "1a", 0, 0, 0], ["Ba", "1b", 0.5, 0.5, 0.4869], ["Au", "1a", 0, 0, 0.3671], ["In", "1a", 0, 0, 0.5954], ["In", "1b", 0.5, 0.5, 0.1117], ["In", "1b", 0.5, 0.5, 0.8767], ["In", "2c", 0.5, 0, 0.2523], ["In", "2c", 0.5, 0, 0.7403]]}}, "notes_on_the_results": {"notes": ["Learned potentials relaxed some other structures of this formula and put them higher, and DFT didn't calculate them, so one may still be lower. The nearest is in space group P-4m2, and is estimated to lie about 35 meV per atom higher.", "The relaxed crystal is itself among the listed phases, one built by analogy with a form of Ca₂AuGa₇.", "No moments survive from a start with parallel spins."]}, "run_times": {"relaxation_and_ground_state": ["The learned potential PET-MAD, first guess at the structure, which DFT may not use (10 atoms): 16 s on 4 vCPUs (AMD EPYC).", "r²SCAN single point, 4 runs (10 atoms): from 13 s (100 k-points, light settings) to 26 s (294 k-points) on 4 vCPUs (AMD EPYC), summing to 74 s.", "r²SCAN relaxation (10 atoms, 128 k-points, 5 steps): 12 s on 16 vCPUs (AMD EPYC).", "r²SCAN single point with band energies (10 atoms, 144 k-points, bands at 102 k-points): 15 s on 16 vCPUs (AMD EPYC).", "r²SCAN single point with density of states (10 atoms, 72 k-points, 576-point k-mesh for the density of states): 36 s on 4 vCPUs (AMD EPYC).", "r²SCAN+SOC single point with density of states (10 atoms, 72 k-points, 576-point k-mesh for the density of states): 35 s on 16 vCPUs (AMD EPYC).", "Together these used 25 vCPU-minutes."]}}